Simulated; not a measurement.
{"formula": "HfNb2Re3", "space_group": "P4/mmm", "property": "Bader charges", "method": {"name": "r²SCAN, with Bader's analysis of the density", "program": "our DFT code", "known_error": "In our tests on over 100 crystals, our DFT code's and VASP's mean charges of an element differed by 0.01 e in the median, and by about 0.3 e at most, in perchlorates, where our DFT code's match a calculation with all the electrons."}, "notes": ["Sites are numbered by element in the order of the structure's list, and are given only where an element's atoms differ by 0.05 e or more.", "A Bader charge is not an oxidation state: in a salt it's usually smaller, and in an alloy it also counts how the atoms share the space.", "Our own script averages the atoms' charges, and gives any maximum of the density on a bond between two like atoms of a non-metal or metalloid to those atoms.", "Electrons between the atoms, as in an electride, count as an atom's unless the density has a maximum there.", "The values leave out spin–orbit coupling."], "structure": {"cell": {"a": 3.209, "c": 9.677}, "sites": [["Hf", "1a", 0, 0, 0], ["Nb", "2g", 0, 0, 0.3344], ["Re", "1d", 0.5, 0.5, 0.5], ["Re", "2h", 0.5, 0.5, 0.1749]], "relaxed_in": "r²SCAN", "starting_structure": "a calculated one from the Alexandria database"}, "values": {"mean_charges_e": {"Hf": 1.49, "Nb": 1.13, "Re": -1.25}, "charges_of_unlike_sites_e": {"Re1": -1.11, "Re2": -1.32}, "mean_basin_volumes_Å3": {"Hf": 12.5, "Nb": 12.8, "Re": 20.5}}, "ground_state": {"method": "r²SCAN", "program": "our DFT code", "energy_above_hull_meV_per_atom": 0, "magnetic_order": "none"}, "run_times": {"this_property": ["Our DFT code, r²SCAN single point with Bader charges (6 atoms, 864 k-points): 40 s on 4 vCPUs (Intel Xeon)."]}}